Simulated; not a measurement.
{"formula": "BiI3", "space_group": "P-31m", "property": "point defect", "of": {"defect": "La on Bi's site"}, "method": {"name": "r²SCAN+rVV10 supercell at one k-point, searched from several starting structures in PBEsol, corrected for its size, and set against HSE06's band edges", "program": "VASP 6.6.1, with our DFT code for the band edges and the permittivity, and pydefect 0.10.1 for the correction"}, "notes": ["Charges from +2 to −2 were calculated, in a supercell of 48 atoms whose images lie 13.0 Å apart. There, at one mean-value k-point, away from Γ, VASP relaxed 15 defect structures with PBEsol, and then, with r²SCAN+rVV10, the best at each charge that the defect held. A relaxation stops, often at its first step in the second functional, once it is predicted to gain under 4 meV more in the first or 8 meV in the second, and that gain is counted. One that runs out of steps may have up to 50 meV left. The size correction (after Kumagai and Oba) uses a static permittivity of 6.0 to 17.3 by axis.", "The remaining notes are on the crystal's structure and ground state.", "Without spin–orbit coupling, the gap in r²SCAN+rVV10 of a compound of Pb, Bi or Po can be far wider than the real one, as it is in PbTe and Bi₂Te₃.", "With spin–orbit coupling a gap in r²SCAN+rVV10 is usually too narrow, so it needn't be nearer the real one than the gap without."], "caution": "Some of these results are doubtful; see the notes after them.", "structure": {"cell": {"a": 7.532, "c": 7.001}, "sites": [["Bi", "2c", "1/3", "2/3", 0], ["I", "6k", 0.3336, 0, 0.2572]], "relaxed_in": "r²SCAN+rVV10", "starting_structure": "a calculated one from the Materials Project"}, "values": {"host_band_gap_eV": 2.88, "stable_charges": [0, -2], "further_charges_may_be_stable": true, "transition_levels": [{"charges": "0/-2", "above_valence_band_eV": 2.77, "below_conduction_band_eV": 0.11}], "formation_energy_with_fermi_level_at_valence_band_top_eV": {"0": 0.32, "-1": 3.14, "-2": 5.87}, "formation_energy_with_fermi_level_in_mid_gap_eV": 0.32, "growth_for_these_energies": {"chemical_potentials_from_elements_at_0_K_eV": {"La": -5.05, "Bi": 0.0}, "in_equilibrium_with": ["elemental Bi", "solid LaI₃ from the Materials Project"]}}, "ground_state": {"method": "r²SCAN+rVV10", "program": "our DFT code", "energy_above_hull_meV_per_atom": 0, "magnetic_order": "none"}, "notes_on_the_results": {"notes": ["Aligned by the mean electrostatic potential, HSE06's valence-band top lies 0.23 eV below r²SCAN+rVV10's, and its conduction-band bottom 0.10 eV above r²SCAN+rVV10's, whose gap is 2.55 eV with the supercell's settings. These values leave out spin–orbit coupling, which narrows the ground state's gap by 1.29 eV. Unless it is said below, a deep level stays put while those edges move, so its depth changes by that edge's shift.", "The level (0/−2) takes more than one electron at once, but there the charge −1 lies 0.04 eV higher, so near that a negative U isn't shown.", "At a charge of 0, it has 6 I at 3.15 Å, where Bi had 6 I at 3.09 Å. At a charge of −2, it has 6 I at 3.09 to 3.37 Å and 1 Bi at 3.45 Å, where Bi had 6 I at 3.09 Å, and lies 0.6 Å off the site, and one I atom has moved 0.8 Å off its site. At a charge of +1 the defect has the localised hole. It is shared by two I, which close from 4.22 to 3.42 Å and hold 46% and 42% of its orbital.", "By these energies the crystal can't form from I₂ at 1000 K and 1 bar (−1.06 eV for I), so the growth that needs the least of that gas is taken, whether or not it is the best.", "The following capture's numbers are only for information, and aren't settled, since the energy of one of its two charges isn't. At a charge of +1 the defect can capture an electron from the conduction-band bottom, which frees 2.52 eV. The atoms then move, by 8.9 amu^½ Å in mass-weighted distance, and give 0.76 eV to phonons, so the emission peaks at 1.76 eV. Of that relaxation, 0.13 eV is the correction for the cell's size, mostly for the ions' polarisation beyond it. The motion and its forces are only those within the cell. By the forces that set off that motion, the phonons' mean energy is 13 meV, and so the Huang–Rhys factor is 57. That makes the band 0.24 eV wide at half its height in the cold, and 0.47 eV at 300 K. The two states' parabolas cross 1.0 eV up, which is the classical barrier to capture without light. Any error in HSE06's gap passes into these energies.", "Where La has a partly filled d or f shell, its levels are less sure, since r²SCAN misplaces such a shell. That near the conduction-band bottom, and at so high a charge, (0/−2) may not lie in the gap at all, given the error of the correction for the cell's size.", "A hole traps itself beside it by 0.36 eV, and in the perfect crystal by 0.34 eV, so the defect hardly binds it, and the energy and levels at a charge of +1 aren't counted.", "These numbers aren't settled, and are only for information. With the Fermi level at the valence-band top, the formation energy came out at −0.04 eV at a charge of +1. A localised carrier's energy is from an orbital of the distorted cell without it, and moves with its band edge from r²SCAN to HSE06. Counted from the valence-band top, the runs put the level (+1/0) at 0.36 eV.", "By this method, the last electron at a charge of −2 is bound hardly more deeply, if at all, than one that traps itself in the perfect crystal, which gains 0.20 eV with its self-interaction avoided. So it may belong or pass to the host, and that charge may not be stable. An electron that might trap itself beside it wasn't sought. This La has its usual valence at a charge of 0, so at −2 the last electrons may be trapped on the host's atoms beside it. Only the nearest neighbours are listed, so longer bonds may be left out. In such a compound of Bi, HSE06's gap may be too wide as well as too narrow, and the levels' depths err with it. The edges' error also passes into the formation energies of charged states, and of those with a shallow or localised carrier."], "on_the_method": {"known_error": "This sort of defect wasn't checked systematically, but donors' levels deeper than 0.1 eV were 0.4 eV from measured ones on average, and anion vacancies' 0.6 eV; formation energies were 0.5 eV off for Schottky and Frenkel pairs, nearly all in halides, and a like calculation of neutral oxygen vacancies was 0.8 eV off."}}, "run_times": {"this_property": ["Our DFT code, r²SCAN single point, 2 runs (8 atoms): 8 s (36 k-points) and 12 s (150 k-points) on 4 vCPUs (AMD EPYC).", "Our DFT code, r²SCAN single point with band energies, 3 runs (8 atoms, 36 k-points): from 8 s (bands at 3 k-points) to 15 s (bands at 38 k-points) on 4 vCPUs (AMD EPYC), summing to 34 s.", "Our DFT code, HSE06 single point (8 atoms, 36 k-points): 43 s on 16 vCPUs (AMD EPYC).", "Our DFT code, r²SCAN single point with band energies (8 atoms, 4×4×4 k-mesh, bands at 4 k-points): 11 s on 4 vCPUs (AMD EPYC).", "Our DFT code, r²SCAN DFPT Γ-point phonons, permittivity and Born charges with their ground state (8 atoms, 4×4×4 k-mesh, further k-points of its own for the field's response): 37 s on 16 vCPUs (AMD EPYC).", "pydefect, finite-size charge corrections, 18 runs: 2 to 5 s each on 4 vCPUs, summing to 53 s.", "Its runs, timed or not, include those on the perfect crystal, and any on an element, but not those behind its hull of competing phases."]}}